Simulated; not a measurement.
{"fragment": "Al(CH3)2Cl", "formula": "AlC2H6Cl", "covered_by": "N(CH3)2*, 5 in the cell, or 3.6 a nm²", "face": "Al₃Ti(110)", "about": "Part of a network of reactions for the thermal atomic layer deposition of Al3Ti on itself. The slab was cut from the crystal at rev-vdW-DF2's lattice (a = 3.833, c = 8.610 Å), and is 8.1 Å thick, with its lowest 57% of atoms held and Al outermost. In rev-vdW-DF2 it had the lowest surface energy of 23 endings of 9 low-index faces that aren't polar, each in its smallest cell, at chemical potentials midway between those of the film's equilibria with its two neighbouring solids. In rev-vdW-DF2's tests of this slab with Cl, CO and an adatom, a finer k-mesh than the energies' moved an energy of adsorption by up to 0.03 eV (1.9%), a wider cell (where the site was the same) by 0.007 eV (0.5%), and more held layers by 0.07 eV (4.5%), where the percentages are of those energies' mean size.", "method": "Plane-wave PAW DFT in our DFT code. rev-vdW-DF2 made the structures and vibrations, from starts that learned potentials proposed, and r²SCAN+rVV10, optB88-vdW and RPBE are single points on those structures. optB88-vdW is close kin to rev-vdW-DF2, so their agreement shows little. RPBE has no dispersion, so it binds large fragments too weakly, to the slab and to each other. A star marks what is adsorbed. Energies are electronic, with no zero-point energy unless they say so. PET-MAD ran with D3 dispersion. The slab is Al66Ti18, with its lowest 48 atoms held, in a cell of 1.40 nm² by 27.5 Å, with a dipole correction. Its k-mesh is 2×2 shifted for structures and 3×3 shifted for energies, which are extrapolated from a Gaussian smearing of 0.2 eV. Each energy had a search for lower electronic states. rev-vdW-DF2's also tested for a magnet, and the other methods have spin only where it found one. In a bond or a structure the slab's atoms are marked (s) and the layer's (l), and z is from the slab's highest atom under the layer alone. Atoms count as bonded within 1.22 times the sum of their covalent radii plus 0.1 Å, and hollows of different stacking aren't told apart. Wavenumbers are with the slab held still, so by the reduced mass the stretch of a bond to one of its atoms is too low, by up to about half where that atom is much the lighter. The layer is held still too, so the stretch of a heavy atom's bond to one of its light atoms can be several times too low. The layer's copies are spectators, and whatever the equation names is added to them. Every structure has that same count, which stay whole on the slab but are arranged anew, and its energy is taken against the layer alone, as its own search arranged it, which needn't be the lowest way. What is added can squeeze the spectators into the rest of a small cell, which can cost more than on a wide face at this coverage. Only a metal atom that is added, bare or in a complex, may bond to spectators, and not if one of its ligands is their like. Any other bond to one counts as another species, and so as another step. Whether such a layer would form, or last at a process's temperature, isn't tested here.", "the_layer_alone_in_rev-vdW-DF2": {"copies_by_their_bonds": {"N to 2 Al": 5}}, "known_errors": ["Against 9 binding energies of H, O and small molecules on Ru, Rh and Ir, derived from measurements, the mean absolute error was 0.33 eV (29% of the mean size) in rev-vdW-DF2, 0.49 (43%) in r²SCAN+rVV10, 0.33 (29%) in optB88-vdW and 0.29 (25%) in RPBE. In rev-vdW-DF2, all of them were too strong. RPBE's error is mostly that of NH₃ and two alkanes, which it binds too weakly or not at all. In rev-vdW-DF2, 7 differences between them of over 0.2 eV (0.61 on average) were 25% off, and 100% had the right sign. So rev-vdW-DF2 missed our pass mark (0.2 eV and 25%, with differences under 50% off and 85% right in sign). Trends between faces are barely tested. No measured case had a halogen, a precursor or a large ligand, or was on Mo or a compound.", "In all 26 whole reactions that were checked against tabulated enthalpies (of metal halides, carbonyls and RuO₄), all four methods put the way from the gaseous precursor to the film too far uphill, by a mean 1.6 to 1.9 eV a molecule (47% to 57% of the mean size). Their spread doesn't show this error, and how it's shared among the steps is unknown.", "That check is of clean faces. Among spectators only two values were checked, water's binding among O on Ru and CO's barrier to burning among O on Rh (with 0.44 of a layer, against the measured 0.5), and the mean absolute error was 0.18 eV (20% of the mean size) in rev-vdW-DF2, 0.33 (37%) in r²SCAN+rVV10, 0.18 (21%) in optB88-vdW and 0.27 (30%) in RPBE. These are too few for a pass.", "A lower arrangement may exist. A fragment that is no step's reactant has seldom had such a start.", "Of 161 random states and tops on covered faces, a search twice as long from another seed found one lower by over 0.1 eV for 29 (18%), by 1.12 eV at most, and only a higher one for 25. It found one for 1 of the 2 that had none.", "In 14 random cases with no spin in the narrower cells, VASP's r²SCAN+rVV10 gave the saddles' heights over their two ends within 0.008 eV of this program's on average (1.0% of their mean size), and 0.04 eV at worst."], "search": "The learned potential PET-MAD relaxed 56 starts, and then 32 changes to the lowest. The starts brought the free molecule down onto the layer or into a hole in it, or took its poses from the clean face, so a lower form may lie behind a barrier. Some were set aside, as it broke up (5 starts); one of the slab's atoms left its site (2 starts). Another learned potential relaxed the lowest again. DFT relaxed 5 of the proposed structures.", "reaction": "Al(CH3)2Cl(g) → Al(CH3)2Cl*", "its_energy_eV": {"covered": {"rev-vdW-DF2": -0.54, "r²SCAN+rVV10": -0.59, "optB88-vdW": -0.71, "RPBE": 0.26, "range": "0.97 eV, 185% of their mean size (0.17 eV without RPBE)", "signs": "differ, but only by RPBE's"}, "clean": {"rev-vdW-DF2": -1.05, "r²SCAN+rVV10": -1.09, "optB88-vdW": -1.03, "RPBE": -0.18}}, "rise_from_the_clean_face_eV": {"rev-vdW-DF2": 0.5, "r²SCAN+rVV10": 0.5, "optB88-vdW": 0.32, "RPBE": 0.44, "range": "0.18 eV, 41% of their mean size (0.18 eV without RPBE)", "signs": "agree"}, "entrance": "PET-MAD pressed the molecule through the layer onto the slab and lifted it off in several ways, and DFT relaxed only the highest point of the lowest one or two, with the height of its centre held and springs that keep its bonds from stretching far, which can raise it. A point whose layer then moved by over 0.8 Å is passed over, so the easiest way in may be lower. It lay 5.2 Å from the slab, and at -0.25 eV against the free molecule in rev-vdW-DF2. So no clear barrier over the gas was seen, but the potential may hide one further in.", "in_rev-vdW-DF2": {"bonded": "it lies clear of the slab", "bonded_on_the_clean_face": "Al to 4 Al and 1 Ti; Cl to 2 Al", "bonds_to_the_slab_Å": "none, and the nearest contact is 3.17 Å", "own_bonds_Å": {"Al1–C2": 1.95, "Al1–C6": 1.95, "Al1–Cl10": 2.14}, "bader_charge_e": -0.04, "bader_charges_e": {"Al1": 2.26, "C2": -0.75, "C6": -0.75, "Cl10": -0.83}, "work_function_eV": {"the_layer_alone": 3.06, "with_it": 3.32}, "wavenumbers_cm-1": "37 40 44 54 62 83 125 128 162 172 174 422 588 588 608 678 705 728 1175 1176 1390 1394 1397 1403 2913 2914 2981 2982 3016 3017", "to_the_nearest_spectators_Å": ["H4–H(l) 2.54", "H9–H(l) 2.54", "H3–H(l) 2.54"], "structure_Å": "Al1 0.00 0.00 4.38; C2 -1.75 0.81 4.07; H3 -2.56 0.22 4.52; H4 -1.94 0.91 2.99; H5 -1.79 1.83 4.50; C6 1.74 0.84 4.08; H7 2.56 0.27 4.54; H8 1.76 1.86 4.49; H9 1.95 0.92 3.00; Cl10 0.01 -1.93 5.31; H(l) -2.57 2.96 1.64; H(l) 2.56 2.99 1.66; H(l) -4.53 -0.32 3.00"}, "notes": ["Al(CH3)2Cl* is bound differently on the clean face (Al to 4 Al and 1 Ti; Cl to 2 Al), so the two faces' values are of unlike states."], "doubts": ["Some of these results are doubtful; see the notes after them."], "notes_on_the_results": {"doubts": ["In rev-vdW-DF2 2 of 5 starts of Al(CH3)2Cl* didn't stay as they were. The lowest of those became Al(CH3)Cl* + CH3*, 0.15 eV above the given state, which may be short-lived.", "In rev-vdW-DF2 3 of 4 starts of Al(CH3)2Cl* on the clean face didn't stay as they were. The lowest of those became Al(CH3)Cl* + CH3*, 0.35 eV below the given state, which may be short-lived."]}, "run_times": ["a search for a fragment's layers with the learned potential PET-MAD (174 atoms): 5,195 s on 16 vCPUs (AMD EPYC).", "anneals by molecular dynamics, and relaxations with a learned potential, and not DFT (129 atoms): 114 s on one shared H100.", "relaxations with a learned potential, and not DFT, 2 runs (129 to 139 atoms): 2 s each on one shared H100.", "rev-vdW-DF2 relaxation of a slab in our DFT code, 9 runs (129 to 139 atoms): 82 to 283 s each on 16 vCPUs (AMD EPYC, Intel Xeon).", "rev-vdW-DF2 single point on a slab in our DFT code, with a search for lower electronic states, 7 runs (129 to 139 atoms): 26 to 376 s each on 16 vCPUs (AMD EPYC, Intel Xeon).", "a search for a fragment's poses with the learned potential PET-MAD (94 atoms): 1,115 s on 16 vCPUs (Intel Xeon).", "a search for a fragment's poses among spectators with the learned potential PET-MAD (139 atoms): 1,446 s on 16 vCPUs (Intel Xeon).", "r²SCAN+rVV10 single point on a slab in our DFT code, with a search for lower electronic states, 4 runs (129 to 139 atoms): 137 to 295 s each on 16 vCPUs (AMD EPYC, Intel Xeon).", "optB88-vdW single point on a slab in our DFT code, with a search for lower electronic states, 4 runs (129 to 139 atoms): 68 to 149 s each on 16 vCPUs (AMD EPYC, Intel Xeon).", "RPBE single point on a slab in our DFT code, with a search for lower electronic states, 4 runs (129 to 139 atoms): 39 to 111 s each on 16 vCPUs (AMD EPYC, Intel Xeon).", "rev-vdW-DF2 force constants of an adsorbate by finite differences in our DFT code, 2 runs (139 atoms): 919 to 1,243 s each on 16 vCPUs (Intel Xeon).", "rev-vdW-DF2 relaxation with a molecule's height held in our DFT code, with the learned potential PET-MAD choosing the steps, 2 runs (139 atoms): 137 to 188 s each on 16 vCPUs (Intel Xeon)."]}